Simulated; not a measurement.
{"formula": "LiGaCr4Se8", "space_group": "F-43m", "property": "relaxed structure and formation energy", "method": {"name": "r²SCAN", "program": "dft", "known_error": "On compounds other than oxides and halides in our tests, it missed measured formation enthalpies by 0.06 eV per atom and volumes by 1.6% on average. Its competing phases and elements may have used any of our builds. Put on one zero, their energies agreed within 0.13 meV per atom in nine of ten, but about one magnetic run in fifty ended in another state."}, "notes": ["A learned potential took the relaxation's first steps, and DFT finished it. No distortion of lower symmetry was looked for, except any that an order of spins or orbitals brings, so the crystal may be unstable against one.", "The hull is built from a list of measured and predicted phases of these elements, in the same method. Most of those were relaxed by a learned potential and then loosely by DFT, which in a few left the potential's cell as it was.", "In our tests the cohesive energies of 22 transition metals missed by 0.4 eV per atom on average, and a compound carries its elements' errors in proportion.", "A label such as Se1 counts that element's sites, in the structure's order.", "Our list of phases has no other structure of this formula, so none was compared.", "r²SCAN can choose the wrong magnetic order, or give one to a crystal that really has none."], "caution": "Some of these results are doubtful; see the notes after them.", "values": {"formation_energy_eV_per_atom": -0.915, "energy_above_hull_meV_per_atom": 0, "cohesive_energy_eV_per_atom": 3.67, "band_gap_eV": 0.34, "gap_is_direct": false, "least_direct_gap_eV": 0.44, "density_g_per_cm3": 5.15, "volume_Å3_per_atom": 21.1, "magnetic_order": "ferromagnetic", "kind_of_order_is_decided_in_this_method": true, "net_moment_μB_per_formula_unit": 12.0, "dimensions_of_bonding": 3, "is_polar": false, "nearest_neighbours_Å": {"Ga–Se": 2.45, "Li–Se": 2.48, "Cr–Se": 2.49}, "neighbours": {"Li": "4 Se at 2.48 Å [LiSe₄ tetrahedron]", "Ga": "4 Se at 2.45 Å [GaSe₄ tetrahedron]", "Cr": "6 Se (3 at 2.49 and 3 at 2.60 Å) [CrSe₆ octahedron, angles 84 to 95°]", "Se1": "1 Ga at 2.45 Å and 3 Cr at 2.60 Å", "Se2": "1 Li at 2.48 Å and 3 Cr at 2.49 Å"}, "shortest_distances_of_other_pairs_Å": {"Cr–Cr": 3.6}, "lowest_mixture_of_other_formulas": [{"formula": "Cr2Se3", "space_group": "R-3", "share_of_atoms": 0.357, "formation_energy_eV_per_atom": -0.834, "structure_is_from": "the Materials Project"}, {"formula": "GaCrSe3", "space_group": "Pnma", "share_of_atoms": 0.357, "formation_energy_eV_per_atom": -0.795, "structure_is_from": "the Materials Project"}, {"formula": "LiCrSe2", "space_group": "P-3m1", "share_of_atoms": 0.286, "formation_energy_eV_per_atom": -1.118, "structure_is_by_analogy": true}], "energy_above_that_mixture_meV_per_atom": -14}, "structure": {"cell": {"a": 10.572}, "sites": [["Li", "4a", 0, 0, 0], ["Ga", "4c", 0.25, 0.25, 0.25], ["Cr", "16e", 0.6295, 0.6295, 0.6295], ["Se", "16e", 0.3839, 0.3839, 0.3839], ["Se", "16e", 0.8646, 0.8646, 0.8646]], "relaxed_in": "r²SCAN", "before_relaxation": {"source": "a calculated one, made by putting other elements into a structure from the Materials Project or the Crystallography Open Database and relaxing it with the learned potential PET-OMat", "space_group": "F-43m", "cell": {"a": 10.613}, "sites": [["Li", "4a", 0, 0, 0], ["Ga", "4c", 0.25, 0.25, 0.25], ["Cr", "16e", 0.6296, 0.6296, 0.6296], ["Se", "16e", 0.3857, 0.3857, 0.3857], ["Se", "16e", 0.8641, 0.8641, 0.8641]]}}, "notes_on_the_results": {"notes": ["Through its 4 Se, Li shares corners with 12 Cr. Through its 4 Se, Ga shares corners with 12 Cr. Through its 6 Se, Cr shares edges with 6 Cr, and corners with 3 Li and 3 Ga.", "The formation energy is relative to bcc Li, α-Ga, antiferromagnetic bcc Cr and trigonal Se.", "The relaxed crystal is itself among the listed phases, one built by analogy with a form of LiGaCr₄S₈.", "The gap depends on the magnetic order: on the k-points of the final runs in r²SCAN, an order with opposed spins at +2.0 meV per Cr has a gap about 0.6 eV wider than the given order's.", "The band gap runs from the top of the valence bands at Γ in the majority spin to the bottom of the conduction bands at Γ in the other. The least direct gap within one spin lies at Γ.", "Without a U, the gap in r²SCAN of a compound with moments on an open d shell can be several times too narrow."]}, "run_times": {"relaxation_and_ground_state": ["The learned potential PET-OMat, first guess at the structure, which DFT may not use (14 atoms): 6 s on 4 vCPUs (AMD EPYC).", "r²SCAN single point, 9 runs: from 10 s (14 atoms, 4×4×4 k-mesh, light settings) to 37 s (14 atoms, 4×4×4 k-mesh, spin-polarised, light settings) on 4 vCPUs (Intel Xeon), summing to 3.8 min.", "r²SCAN single point, 3 runs (28 atoms, spin-polarised): from 7 s (32 k-points, light settings) to 26 s (64 k-points) on 16 vCPUs, summing to 57 s.", "r²SCAN relaxation, 2 runs (spin-polarised): 28 s (14 atoms, 4×4×4 k-mesh, 6 steps) and 35 s (28 atoms, 64 k-points, 4 steps) on 16 vCPUs (Intel Xeon).", "r²SCAN single point with band energies (14 atoms, 128 k-points, bands at 32 k-points, spin-polarised): 43 s on 16 vCPUs (Intel Xeon).", "r²SCAN single point with band energies (14 atoms, 128 k-points, bands at 2 k-points, spin-polarised): 39 s on 4 vCPUs (Intel Xeon).", "Together these used 62 vCPU-minutes."]}}